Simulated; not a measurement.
{"formula": "KIr2F11", "space_group": "I4/mcm", "property": "electric field gradients and quadrupole couplings", "method": {"name": "r²SCAN", "program": "dft", "known_error": "These runs use the DFT code's usual PAW data, as the ground state did."}, "notes": ["The gradients are for atoms at rest. Vzz is the tensor's principal value of largest size. A coupling is the size of eQVzz/h, for the isotope's tabulated quadrupole moment Q (Stone, IAEA, INDC(NDS)-0833, 2021). A site's number counts its element's sites in the structure's order.", "Spin–orbit coupling is left out, which can move the gradients at and beside Ir. In our tests it moved some heavy elements' by next to nothing, and Bi's in Bi₂Se₃ by over half.", "The gradients are those of the magnetic state, whose order, uneven filling of the orbitals or slight distortion can give a site a gradient or an asymmetry that the structure's symmetry forbids. Where it makes a site's atoms differ, the largest is given. An NQR line leaves out the hyperfine field of that order, which would split it.", "The gradient at Ir depends on how its open d shell is filled, which spin–orbit coupling, left out here, can change. In our tests on four salts of Fe with nearly degenerate d orbitals, the splittings were mostly 1.6 to 3 times too large.", "The remaining notes are on the crystal's structure and ground state.", "The ground state's two gaps alone don't show whether spin–orbit coupling has inverted the bands.", "With spin–orbit coupling a gap in r²SCAN is usually too narrow, unless the bands are inverted, so it needn't be nearer the real one than the gap without.", "The magnetic orders were compared without spin–orbit coupling, which is strong on Ir, and can change which is lowest.", "r²SCAN can choose the wrong magnetic order, or give one to a crystal that really has none."], "caution": "The crystal's structure or ground state is in some doubt; see the notes after the results.", "values": {"sites": {"K": {"Vzz_1e21_V_per_m2": 0.74, "asymmetry": 0.0, "isotope": "39K", "quadrupole_coupling_size_MHz": 1.07, "highest_NQR_line_MHz": 0.537}, "Ir": {"Vzz_1e21_V_per_m2": 1.67, "asymmetry": 0.25, "Vzz_axis": "at right angles to c (towards a neighbouring F)", "isotope": "191Ir", "quadrupole_coupling_size_MHz": 32.9, "highest_NQR_line_MHz": 16.6}, "F1": {"Vzz_1e21_V_per_m2": 20.6, "asymmetry": 0.03}, "F2": {"Vzz_1e21_V_per_m2": 23.4, "asymmetry": 0.01}, "F3": {"Vzz_1e21_V_per_m2": 17.1, "asymmetry": 0.23}}}, "structure": {"cell": {"a": 9.303, "c": 11.044}, "sites": [["K", "4a", 0, 0, 0.25], ["Ir", "8h", 0.1508, 0.6508, 0], ["F", "4d", 0, 0.5, 0], ["F", "8h", 0.2914, 0.7914, 0], ["F", "32m", 0.0515, 0.2473, 0.3795]], "relaxed_in": "r²SCAN", "starting_structure": "a calculated one from the Alexandria database"}, "ground_state": {"method": "r²SCAN", "program": "dft", "energy_above_hull_meV_per_atom": 17, "magnetic_order": "antiferromagnetic", "kind_of_order_is_decided_in_this_method": false}, "notes_on_the_results": {"notes": ["By Löwdin's projections in the DFT code, Ir's d orbitals hold 6.40 electrons, and dxy + dx²−y² − (dxz + dyz)/2 − dz² is −0.26, with z along the axis of Vzz. These counts move charge from anions to cations, so they compare only between sites with like neighbours, and to about 0.03 electron. A positive imbalance makes Vzz more positive, but uneven p orbitals, which aren't counted, often outweigh it.", "The gradient at Ir is less sure than the known error says.", "The remaining notes are on the crystal's structure and ground state.", "The crystal's relaxation began in space group Ibam with 28 atoms in the primitive cell, and ended within 0.03 Å of the higher symmetry of space group I4/mcm.", "The magnetic order is undecided, since the lowest states are too close to rank with confidence.", "The gap depends on the order: in r²SCAN and on the same k-points, another state, with a net moment of 4.0 μB per formula unit, has a gap that is 0.17 eV narrower.", "Without a U, the gap in r²SCAN of a compound with moments on an open d shell can be several times too narrow.", "By the formula's charges, its Ir has four 5d electrons, and in an octahedron spin–orbit coupling usually leaves such an ion with no moment (J = 0). So the real crystal may well have no moments on Ir, and no order of them. In our tests K₂OsBr₆ and Ba₂YIrO₆ kept their moments even with the coupling, though both are really non-magnetic (Warzanowski et al., doi:10.1103/PhysRevB.108.125120, 2023; and Hammerath et al., arXiv:1707.06027, 2017)."]}, "run_times": {"this_property": ["r²SCAN single point with electric field gradients (28 atoms, 96 k-points, spin-polarised): 2.0 min on 4 vCPUs (Intel Xeon).", "r²SCAN single point (28 atoms, 96 k-points, spin-polarised): 41 s on 16 vCPUs (AMD EPYC).", "Together these used 19 vCPU-minutes."]}}